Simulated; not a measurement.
{"material": "amorphous Hf₀.₇Ge₀.₃O₂ on 4H-SiC", "family": "amorphous insulators on GaN and silicon carbide", "design": {"channel": "4H-SiC", "host": "Hf", "guest": "Ge", "share": 0.3, "nitrogen": 0}, "what": "one periodic stack of amorphous Hf₀.₇Ge₀.₃O₂ and 4H-SiC(0001), with two interfaces", "formula": "Hf23C120Ge10H24O78Si120", "method": "Quenched from the melt with the learned potential PET-MAD, and partly relaxed in r²SCAN with the channel's inner planes held. The barriers use this stack's line-up, HSE06 edges for the channel, and dielectric-dependent PBE0 edges for the vibrating glass. The channel is two mirrored halves, whose backs are capped with hydrogen and face each other across a gap.", "check_against_measurements": {"summary": "Barriers for holes were compared with 18 photoemission values from three groups, mostly of simple oxides on GaN. A change of insulator within one group's values was 0.63 eV off, against 1.03 eV for predicting no change, but among the metal oxides alone it was hardly better than predicting no change. Barriers for electrons failed the same check (1.6 eV off, no better than no change), and oxynitrides, the interface's own dipole and the other properties are unchecked.", "properties": {"barrier for holes": {"bar": "missed, with an error in a change of 0.63 eV, where 0.5 was allowed and predicting no change gives 1.03", "least_change_taken_as_resolved": "0.65 eV"}}, "failed": {"barrier for electrons": "an error in a change of 1.63 eV, against a bar of 0.50 and 1.60 for predicting no change"}}, "known_limit": "Against 12 measured cases on GaN and SiC, ten of this method's conduction edges were within about 0.8 eV, as often high as low. MgO's was about 3 eV too low, and that of an oxide of Al and Ti 1.5 eV too high. So a change in the barrier for electrons between insulators was no better than predicting none.", "caveats": ["By our own rule, a cell is partly crystallised if its cations' strongest Bragg peak is over half a perfect crystal's. Glassy ones have 0.15 to 0.4 of it, and some lie between.", "The hybrid's gaps of these glasses can miss those of real films by about 2 eV either way. Silica's is 9.9 eV against a measured 8.9 (Afanas'ev and Stesmans, 2000), and MgO's barriers on GaN are 2.3 eV for holes and 0.1 for electrons, against a measured 1.2 and 2.8 (Supardan and colleagues, 2019)."], "against_photoemission": "This very pair wasn't compared. In the check's HfO₂ on 4H-SiC, the insulator's conduction edge over the channel's valence edge is 0.23 eV above one group's measured value, and the barrier for holes is 0.57 eV above one group's measured value. This design may miss by another amount.", "quench_ps": 13.8, "partly_crystallised": false, "strongest_bragg_peak_of_the_cations": 0.228, "barriers_ev": {"electrons": 1.037, "holes": 1.878}, "r2scan_gap_at_one_k_point_ev": 2.281, "largest_force_left_ev_angstrom": 0.036, "structure_from_learned_potential": {"lattice_angstrom": [[9.228, 5.328, 0.0], [-9.228, 5.328, 0.0], [0.0, 0.0, 45.741]], "sites_fractional": [["Si", 0.9946, 0.4992, 0.5984], ["Si", 0.1674, 0.8415, 0.5998], ["Si", 0.9993, 0.0037, 0.5998], ["Si", 0.1575, 0.3364, 0.6009], ["Si", 0.3323, 0.6697, 0.5917], ["Si", 0.3329, 0.1737, 0.6007], ["Si", 0.4999, 0.5004, 0.6014], ["Si", 0.6653, 0.8354, 0.6009], ["Si", 0.4983, 0.0106, 0.5975], ["Si", 0.6651, 0.3402, 0.6001], ["Si", 0.8389, 0.6743, 0.6], ["Si", 0.8314, 0.1704, 0.5986], ["C", 0.1647, 0.67, 0.5863], ["C", 0.3307, 0.0054, 0.5852], ["C", 0.1649, 0.1728, 0.5867], ["C", 0.3313, 0.5011, 0.5868], ["C", 0.4997, 0.8385, 0.5856], ["C", 0.4991, 0.3369, 0.5854], ["C", 0.6669, 0.6697, 0.5873], ["C", 0.8305, 0.0015, 0.5861], ["C", 0.6674, 0.1738, 0.585], ["C", 0.8324, 0.5053, 0.5853], ["C", 0.0013, 0.8384, 0.585], ["C", 0.9967, 0.3355, 0.5844], ["Si", 0.1657, 0.6673, 0.5436], ["Si", 0.3324, 0.0017, 0.5442], ["Si", 0.1662, 0.1677, 0.5449], ["Si", 0.3329, 0.4989, 0.544], ["Si", 0.5008, 0.8346, 0.5435], ["Si", 0.5001, 0.3338, 0.5445], ["Si", 0.6673, 0.667, 0.5451], ["Si", 0.833, 0.9999, 0.5446], ["Si", 0.6671, 0.1688, 0.544], ["Si", 0.8324, 0.5005, 0.5442], ["Si", 0.0001, 0.8344, 0.5442], ["Si", 0.999, 0.3329, 0.5438], ["C", 0.1667, 0.5, 0.5304], ["C", 0.3333, 0.8333, 0.5304], ["C", 0.1667, 1.0, 0.5304], ["C", 0.3333, 0.3333, 0.5304], ["C", 0.5, 0.6667, 0.5304], ["C", 0.5, 0.1667, 0.5304], ["C", 0.6667, 0.5, 0.5304], ["C", 0.8333, 0.8333, 0.5304], ["C", 0.6667, 1.0, 0.5304], ["C", 0.8333, 0.3333, 0.5304], ["C", 0.0, 0.6667, 0.5304], ["C", 0.0, 0.1667, 0.5304], ["Si", 0.1667, 0.5, 0.489], ["Si", 0.3333, 0.8333, 0.489], ["Si", 0.1667, 1.0, 0.489], ["Si", 0.3333, 0.3333, 0.489], ["Si", 0.5, 0.6667, 0.489], ["Si", 0.5, 0.1667, 0.489], ["Si", 0.6667, 0.5, 0.489], ["Si", 0.8333, 0.8333, 0.489], ["Si", 0.6667, 1.0, 0.489], ["Si", 0.8333, 0.3333, 0.489], ["Si", 0.0, 0.6667, 0.489], ["Si", 0.0, 0.1667, 0.489], ["C", 0.1667, 0.6667, 0.4752], ["C", 0.3333, 0.0, 0.4752], ["C", 0.1667, 0.1667, 0.4752], ["C", 0.3333, 0.5, 0.4752], ["C", 0.5, 0.8333, 0.4752], ["C", 0.5, 0.3333, 0.4752], ["C", 0.6667, 0.6667, 0.4752], ["C", 0.8333, 0.0, 0.4752], ["C", 0.6667, 0.1667, 0.4752], ["C", 0.8333, 0.5, 0.4752], ["C", 0.0, 0.8333, 0.4752], ["C", 0.0, 0.3333, 0.4752], ["Si", 0.1667, 0.6667, 0.434], ["Si", 0.3333, 0.0, 0.434], ["Si", 0.1667, 0.1667, 0.434], ["Si", 0.3333, 0.5, 0.434], ["Si", 0.5, 0.8333, 0.434], ["Si", 0.5, 0.3333, 0.434], ["Si", 0.6667, 0.6667, 0.434], ["Si", 0.8333, 0.0, 0.434], ["Si", 0.6667, 0.1667, 0.434], ["Si", 0.8333, 0.5, 0.434], ["Si", 0.0, 0.8333, 0.434], ["Si", 0.0, 0.3333, 0.434], ["C", 1.0, 0.5, 0.4203], ["C", 0.1667, 0.8333, 0.4203], ["C", 0.0, 0.0, 0.4203], ["C", 0.1667, 0.3333, 0.4203], ["C", 0.3333, 0.6667, 0.4203], ["C", 0.3333, 0.1667, 0.4203], ["C", 0.5, 0.5, 0.4203], ["C", 0.6667, 0.8333, 0.4203], ["C", 0.5, 1.0, 0.4203], ["C", 0.6667, 0.3333, 0.4203], ["C", 0.8333, 0.6667, 0.4203], ["C", 0.8333, 0.1667, 0.4203], ["Si", 1.0, 0.5, 0.3789], ["Si", 0.1667, 0.8333, 0.3789], ["Si", 0.0, 0.0, 0.3789], ["Si", 0.1667, 0.3333, 0.3789], ["Si", 0.3333, 0.6667, 0.3789], ["Si", 0.3333, 0.1667, 0.3789], ["Si", 0.5, 0.5, 0.3789], ["Si", 0.6667, 0.8333, 0.3789], ["Si", 0.5, 1.0, 0.3789], ["Si", 0.6667, 0.3333, 0.3789], ["Si", 0.8333, 0.6667, 0.3789], ["Si", 0.8333, 0.1667, 0.3789], ["C", 0.1667, 0.6667, 0.3651], ["C", 0.3333, 0.0, 0.3651], ["C", 0.1667, 0.1667, 0.3651], ["C", 0.3333, 0.5, 0.3651], ["C", 0.5, 0.8333, 0.3651], ["C", 0.5, 0.3333, 0.3651], ["C", 0.6667, 0.6667, 0.3651], ["C", 0.8333, 0.0, 0.3651], ["C", 0.6667, 0.1667, 0.3651], ["C", 0.8333, 0.5, 0.3651], ["C", 0.0, 0.8333, 0.3651], ["C", 0.0, 0.3333, 0.3651], ["H", 0.1667, 0.6667, 0.3418], ["H", 0.3333, 0.0, 0.3418], ["H", 0.1667, 0.1667, 0.3418], ["H", 0.3333, 0.5, 0.3418], ["H", 0.5, 0.8333, 0.3418], ["H", 0.5, 0.3333, 0.3418], ["H", 0.6667, 0.6667, 0.3418], ["H", 0.8333, 0.0, 0.3418], ["H", 0.6667, 0.1667, 0.3418], ["H", 0.8333, 0.5, 0.3418], ["H", 0.0, 0.8333, 0.3418], ["H", 0.0, 0.3333, 0.3418], ["Si", 0.002, 0.5014, 0.0008], ["Si", 0.1631, 0.8331, 0.9995], ["Si", 0.9978, 0.9985, 0.9998], ["Si", 0.1683, 0.3349, 0.9983], ["Si", 0.331, 0.6666, 0.0005], ["Si", 0.3322, 0.1678, 0.9995], ["Si", 0.4981, 0.4989, 0.9997], ["Si", 0.6664, 0.8346, 0.0002], ["Si", 0.4981, 0.9998, 0.0003], ["Si", 0.6642, 0.3338, 0.001], ["Si", 0.8338, 0.6658, 0.9993], ["Si", 0.8319, 0.1663, 0.0001], ["C", 0.1664, 0.6687, 0.014], ["C", 0.3313, 0.9995, 0.0128], ["C", 0.1651, 0.1668, 0.0129], ["C", 0.3333, 0.5011, 0.0137], ["C", 0.4987, 0.8333, 0.0138], ["C", 0.4987, 0.3339, 0.0141], ["C", 0.6663, 0.6668, 0.0125], ["C", 0.8325, 0.0006, 0.0139], ["C", 0.6651, 0.167, 0.0138], ["C", 0.8329, 0.4993, 0.0138], ["C", 0.9984, 0.8325, 0.0139], ["C", 0.9998, 0.3326, 0.0129], ["Si", 0.1667, 0.6673, 0.0552], ["Si", 0.3328, 0.9998, 0.0547], ["Si", 0.1664, 0.1669, 0.0545], ["Si", 0.3334, 0.5001, 0.0549], ["Si", 0.4997, 0.8332, 0.0551], ["Si", 0.4996, 0.3335, 0.0552], ["Si", 0.6666, 0.6668, 0.0546], ["Si", 0.8334, 0.0002, 0.0551], ["Si", 0.6664, 0.1667, 0.0551], ["Si", 0.8333, 0.5, 0.0551], ["Si", 0.9998, 0.8331, 0.0549], ["Si", 0.0001, 0.3329, 0.0547], ["C", 0.1667, 0.5, 0.0687], ["C", 0.3333, 0.8333, 0.0687], ["C", 0.1667, 1.0, 0.0687], ["C", 0.3333, 0.3333, 0.0687], ["C", 0.5, 0.6667, 0.0687], ["C", 0.5, 0.1667, 0.0687], ["C", 0.6667, 0.5, 0.0687], ["C", 0.8333, 0.8333, 0.0687], ["C", 0.6667, 1.0, 0.0687], ["C", 0.8333, 0.3333, 0.0687], ["C", 0.0, 0.6667, 0.0687], ["C", 0.0, 0.1667, 0.0687], ["Si", 0.1667, 0.5, 0.1101], ["Si", 0.3333, 0.8333, 0.1101], ["Si", 0.1667, 1.0, 0.1101], ["Si", 0.3333, 0.3333, 0.1101], ["Si", 0.5, 0.6667, 0.1101], ["Si", 0.5, 0.1667, 0.1101], ["Si", 0.6667, 0.5, 0.1101], ["Si", 0.8333, 0.8333, 0.1101], ["Si", 0.6667, 1.0, 0.1101], ["Si", 0.8333, 0.3333, 0.1101], ["Si", 0.0, 0.6667, 0.1101], ["Si", 0.0, 0.1667, 0.1101], ["C", 0.1667, 0.6667, 0.1239], ["C", 0.3333, 0.0, 0.1239], ["C", 0.1667, 0.1667, 0.1239], ["C", 0.3333, 0.5, 0.1239], ["C", 0.5, 0.8333, 0.1239], ["C", 0.5, 0.3333, 0.1239], ["C", 0.6667, 0.6667, 0.1239], ["C", 0.8333, 0.0, 0.1239], ["C", 0.6667, 0.1667, 0.1239], ["C", 0.8333, 0.5, 0.1239], ["C", 0.0, 0.8333, 0.1239], ["C", 0.0, 0.3333, 0.1239], ["Si", 0.1667, 0.6667, 0.1651], ["Si", 0.3333, 0.0, 0.1651], ["Si", 0.1667, 0.1667, 0.1651], ["Si", 0.3333, 0.5, 0.1651], ["Si", 0.5, 0.8333, 0.1651], ["Si", 0.5, 0.3333, 0.1651], ["Si", 0.6667, 0.6667, 0.1651], ["Si", 0.8333, 0.0, 0.1651], ["Si", 0.6667, 0.1667, 0.1651], ["Si", 0.8333, 0.5, 0.1651], ["Si", 0.0, 0.8333, 0.1651], ["Si", 0.0, 0.3333, 0.1651], ["C", 1.0, 0.5, 0.1788], ["C", 0.1667, 0.8333, 0.1788], ["C", 0.0, 0.0, 0.1788], ["C", 0.1667, 0.3333, 0.1788], ["C", 0.3333, 0.6667, 0.1788], ["C", 0.3333, 0.1667, 0.1788], ["C", 0.5, 0.5, 0.1788], ["C", 0.6667, 0.8333, 0.1788], ["C", 0.5, 1.0, 0.1788], ["C", 0.6667, 0.3333, 0.1788], ["C", 0.8333, 0.6667, 0.1788], ["C", 0.8333, 0.1667, 0.1788], ["Si", 1.0, 0.5, 0.2202], ["Si", 0.1667, 0.8333, 0.2202], ["Si", 0.0, 0.0, 0.2202], ["Si", 0.1667, 0.3333, 0.2202], ["Si", 0.3333, 0.6667, 0.2202], ["Si", 0.3333, 0.1667, 0.2202], ["Si", 0.5, 0.5, 0.2202], ["Si", 0.6667, 0.8333, 0.2202], ["Si", 0.5, 1.0, 0.2202], ["Si", 0.6667, 0.3333, 0.2202], ["Si", 0.8333, 0.6667, 0.2202], ["Si", 0.8333, 0.1667, 0.2202], ["C", 0.1667, 0.6667, 0.234], ["C", 0.3333, 0.0, 0.234], ["C", 0.1667, 0.1667, 0.234], ["C", 0.3333, 0.5, 0.234], ["C", 0.5, 0.8333, 0.234], ["C", 0.5, 0.3333, 0.234], ["C", 0.6667, 0.6667, 0.234], ["C", 0.8333, 0.0, 0.234], ["C", 0.6667, 0.1667, 0.234], ["C", 0.8333, 0.5, 0.234], ["C", 0.0, 0.8333, 0.234], ["C", 0.0, 0.3333, 0.234], ["H", 0.1667, 0.6667, 0.2574], ["H", 0.3333, 0.0, 0.2574], ["H", 0.1667, 0.1667, 0.2574], ["H", 0.3333, 0.5, 0.2574], ["H", 0.5, 0.8333, 0.2574], ["H", 0.5, 0.3333, 0.2574], ["H", 0.6667, 0.6667, 0.2574], ["H", 0.8333, 0.0, 0.2574], ["H", 0.6667, 0.1667, 0.2574], ["H", 0.8333, 0.5, 0.2574], ["H", 0.0, 0.8333, 0.2574], ["H", 0.0, 0.3333, 0.2574], ["O", 0.9393, 0.691, 0.6911], ["Hf", 0.0081, 0.3244, 0.8934], ["O", 0.8322, 0.1737, 0.6348], ["Hf", 0.4562, 0.3331, 0.6673], ["O", 0.9916, 0.0794, 0.8004], ["Hf", 0.4727, 0.0002, 0.8891], ["O", 0.3075, 0.4951, 0.845], ["O", 0.8992, 0.3863, 0.6819], ["O", 0.1684, 0.5037, 0.9139], ["O", 0.5091, 0.9991, 0.9641], ["O", 0.2913, 0.8392, 0.9045], ["O", 0.3051, 0.3402, 0.6898], ["Hf", 0.1314, 0.5431, 0.7642], ["O", 0.1573, 0.3893, 0.7924], ["O", 0.3397, 0.1842, 0.6357], ["O", 0.9882, 0.132, 0.8911], ["Hf", 0.6234, 0.8015, 0.8857], ["Hf", 0.5991, 0.9655, 0.6606], ["O", 0.8098, 0.7801, 0.9052], ["O", 0.522, 0.4992, 0.7856], ["O", 0.3206, 0.6633, 0.9642], ["O", 0.6839, 0.4773, 0.9126], ["O", 0.9884, 0.981, 0.9644], ["O", 0.2025, 0.8934, 0.8164], ["O", 0.0194, 0.2291, 0.6872], ["O", 0.1382, 0.9941, 0.757], ["O", 0.4904, 0.8414, 0.8631], ["O", 0.6054, 0.6087, 0.8686], ["Ge", 0.0832, 0.052, 0.8752], ["O", 0.6293, 0.2961, 0.7764], ["O", 0.7645, 0.1769, 0.8108], ["O", 0.5342, 0.5792, 0.7243], ["O", 0.4689, 0.1756, 0.6909], ["O", 0.8846, 0.6081, 0.8632], ["Ge", 0.5199, 0.3401, 0.797], ["O", 0.8653, 0.6855, 0.6361], ["O", 0.5263, 0.0908, 0.8509], ["O", 0.1842, 0.3518, 0.9633], ["O", 0.6666, 0.8486, 0.9641], ["O", 0.1883, 0.931, 0.6973], ["Ge", 0.3812, 0.9992, 0.7026], ["O", 0.8478, 0.3281, 0.9118], ["O", 0.6488, 0.839, 0.6364], ["O", 0.1574, 0.4807, 0.725], ["O", 0.9935, 0.6592, 0.919], ["O", 0.9828, 0.4873, 0.6337], ["Hf", 0.73, 0.6963, 0.7092], ["O", 0.0116, 0.3724, 0.8526], ["Hf", 0.2988, 0.9711, 0.7801], ["Hf", 0.5575, 0.8893, 0.7579], ["Hf", 0.4037, 0.3959, 0.8615], ["O", 0.6448, 0.9873, 0.9112], ["O", 0.9937, 0.9079, 0.8497], ["Hf", 0.8519, 0.0599, 0.7154], ["O", 0.3459, 0.1772, 0.9643], ["O", 0.119, 0.9766, 0.9056], ["O", 0.4888, 0.1703, 0.9091], ["Ge", 0.9754, 0.3142, 0.6574], ["O", 0.0083, 0.5099, 0.965], ["O", 0.1348, 0.3483, 0.636], ["O", 0.4276, 0.8799, 0.6859], ["O", 0.3859, 0.6636, 0.7635], ["Ge", 0.1478, 0.4617, 0.8271], ["O", 0.3814, 0.3804, 0.9079], ["O", 0.1162, 0.5995, 0.8133], ["O", 0.8159, 0.1543, 0.9638], ["O", 0.7333, 0.1061, 0.7512], ["O", 0.905, 0.9114, 0.6962], ["Hf", 0.9825, 0.8436, 0.9347], ["O", 0.8414, 0.66, 0.9637], ["Hf", 0.8285, 0.5048, 0.6639], ["O", 0.9982, 0.994, 0.6352], ["O", 0.4107, 0.9704, 0.74], ["Hf", 0.6056, 0.9908, 0.8278], ["Ge", 0.7681, 0.2488, 0.7768], ["O", 0.2356, 0.1981, 0.8595], ["Hf", 0.0199, 0.729, 0.8305], ["O", 0.8408, 0.7132, 0.7435], ["Ge", 0.6628, 0.9995, 0.9491], ["Hf", 0.4868, 0.3072, 0.935], ["Hf", 0.0337, 0.8713, 0.6628], ["Ge", 0.4384, 0.5316, 0.7558], ["O", 0.5287, 0.363, 0.8344], ["O", 0.9231, 0.4069, 0.7664], ["O", 0.8793, 0.7318, 0.8053], ["Hf", 0.3426, 0.5078, 0.9361], ["O", 0.6682, 0.3583, 0.6357], ["O", 0.4717, 0.9517, 0.7927], ["O", 0.6596, 0.5024, 0.6846], ["O", 0.344, 0.1847, 0.7891], ["O", 0.5067, 0.0274, 0.6324], ["O", 0.1642, 0.8444, 0.6352], ["Ge", 0.172, 0.3314, 0.713], ["Hf", 0.8415, 0.47, 0.9377], ["O", 0.4756, 0.6834, 0.9144], ["O", 0.4882, 0.4883, 0.6361], ["Hf", 0.1548, 0.1875, 0.7749], ["O", 0.0442, 0.181, 0.7382], ["O", 0.1449, 0.7416, 0.7576], ["Hf", 0.0438, 0.8134, 0.7319], ["O", 0.6626, 0.3415, 0.9644], ["O", 0.6664, 0.8738, 0.7925], ["O", 0.2958, 0.3572, 0.7473], ["O", 0.7349, 0.0949, 0.6886], ["Ge", 0.7587, 0.6141, 0.8855], ["O", 0.7485, 0.9323, 0.8489], ["Hf", 0.8445, 0.8949, 0.815], ["O", 0.6765, 0.8601, 0.726], ["O", 0.4906, 0.489, 0.9635], ["O", 0.1536, 0.8267, 0.9631], ["Hf", 0.1895, 0.6961, 0.9332]]}, "structure_after_r2scan": {"lattice_angstrom": [[9.228, 5.328, 0.0], [-9.228, 5.328, 0.0], [0.0, 0.0, 45.741]], "sites_fractional": [["Si", 0.9962, 0.5003, 0.5981], ["Si", 0.1691, 0.8394, 0.5993], ["Si", 0.0006, 0.0011, 0.6], ["Si", 0.1584, 0.3345, 0.6009], ["Si", 0.3328, 0.6685, 0.5921], ["Si", 0.3343, 0.1711, 0.6005], ["Si", 0.5004, 0.498, 0.6016], ["Si", 0.6658, 0.8332, 0.6004], ["Si", 0.4992, 0.0082, 0.5977], ["Si", 0.6664, 0.3379, 0.5998], ["Si", 0.8394, 0.6721, 0.6001], ["Si", 0.8327, 0.1683, 0.5985], ["C", 0.1661, 0.6692, 0.5855], ["C", 0.3323, 0.0039, 0.585], ["C", 0.1659, 0.171, 0.5869], ["C", 0.3319, 0.4997, 0.5871], ["C", 0.5002, 0.8367, 0.5855], ["C", 0.5, 0.3351, 0.5854], ["C", 0.6673, 0.6675, 0.5874], ["C", 0.8321, 0.0001, 0.5861], ["C", 0.6685, 0.1717, 0.5851], ["C", 0.8323, 0.5037, 0.5851], ["C", 0.0019, 0.8365, 0.585], ["C", 0.9975, 0.3345, 0.5847], ["Si", 0.166, 0.6672, 0.5434], ["Si", 0.3328, 0.0014, 0.5442], ["Si", 0.1663, 0.1673, 0.545], ["Si", 0.333, 0.4988, 0.5441], ["Si", 0.5005, 0.8342, 0.5435], ["Si", 0.5004, 0.3336, 0.5446], ["Si", 0.6674, 0.6665, 0.5452], ["Si", 0.8334, 0.9996, 0.5446], ["Si", 0.6673, 0.1685, 0.5441], ["Si", 0.8322, 0.5002, 0.5442], ["Si", 0.0002, 0.8341, 0.5443], ["Si", 0.9989, 0.3326, 0.544], ["C", 0.1667, 0.5, 0.5304], ["C", 0.3333, 0.8333, 0.5304], ["C", 0.1667, 1.0, 0.5304], ["C", 0.3333, 0.3333, 0.5304], ["C", 0.5, 0.6667, 0.5304], ["C", 0.5, 0.1667, 0.5304], ["C", 0.6667, 0.5, 0.5304], ["C", 0.8333, 0.8333, 0.5304], ["C", 0.6667, 1.0, 0.5304], ["C", 0.8333, 0.3333, 0.5304], ["C", 0.0, 0.6667, 0.5304], ["C", 0.0, 0.1667, 0.5304], ["Si", 0.1667, 0.5, 0.489], ["Si", 0.3333, 0.8333, 0.489], ["Si", 0.1667, 1.0, 0.489], ["Si", 0.3333, 0.3333, 0.489], ["Si", 0.5, 0.6667, 0.489], ["Si", 0.5, 0.1667, 0.489], ["Si", 0.6667, 0.5, 0.489], ["Si", 0.8333, 0.8333, 0.489], ["Si", 0.6667, 1.0, 0.489], ["Si", 0.8333, 0.3333, 0.489], ["Si", 0.0, 0.6667, 0.489], ["Si", 0.0, 0.1667, 0.489], ["C", 0.1667, 0.6667, 0.4752], ["C", 0.3333, 0.0, 0.4752], ["C", 0.1667, 0.1667, 0.4752], ["C", 0.3333, 0.5, 0.4752], ["C", 0.5, 0.8333, 0.4752], ["C", 0.5, 0.3333, 0.4752], ["C", 0.6667, 0.6667, 0.4752], ["C", 0.8333, 0.0, 0.4752], ["C", 0.6667, 0.1667, 0.4752], ["C", 0.8333, 0.5, 0.4752], ["C", 0.0, 0.8333, 0.4752], ["C", 0.0, 0.3333, 0.4752], ["Si", 0.1667, 0.6667, 0.434], ["Si", 0.3333, 0.0, 0.434], ["Si", 0.1667, 0.1667, 0.434], ["Si", 0.3333, 0.5, 0.434], ["Si", 0.5, 0.8333, 0.434], ["Si", 0.5, 0.3333, 0.434], ["Si", 0.6667, 0.6667, 0.434], ["Si", 0.8333, 0.0, 0.434], ["Si", 0.6667, 0.1667, 0.434], ["Si", 0.8333, 0.5, 0.434], ["Si", 0.0, 0.8333, 0.434], ["Si", 0.0, 0.3333, 0.434], ["C", 1.0, 0.5, 0.4203], ["C", 0.1667, 0.8333, 0.4203], ["C", 0.0, 0.0, 0.4203], ["C", 0.1667, 0.3333, 0.4203], ["C", 0.3333, 0.6667, 0.4203], ["C", 0.3333, 0.1667, 0.4203], ["C", 0.5, 0.5, 0.4203], ["C", 0.6667, 0.8333, 0.4203], ["C", 0.5, 1.0, 0.4203], ["C", 0.6667, 0.3333, 0.4203], ["C", 0.8333, 0.6667, 0.4203], ["C", 0.8333, 0.1667, 0.4203], ["Si", 1.0, 0.5, 0.3789], ["Si", 0.1667, 0.8333, 0.3789], ["Si", 0.0, 0.0, 0.3789], ["Si", 0.1667, 0.3333, 0.3789], ["Si", 0.3333, 0.6667, 0.3789], ["Si", 0.3333, 0.1667, 0.3789], ["Si", 0.5, 0.5, 0.3789], ["Si", 0.6667, 0.8333, 0.3789], ["Si", 0.5, 1.0, 0.3789], ["Si", 0.6667, 0.3333, 0.3789], ["Si", 0.8333, 0.6667, 0.3789], ["Si", 0.8333, 0.1667, 0.3789], ["C", 0.1667, 0.6667, 0.3651], ["C", 0.3333, 0.0, 0.3651], ["C", 0.1667, 0.1667, 0.3651], ["C", 0.3333, 0.5, 0.3651], ["C", 0.5, 0.8333, 0.3651], ["C", 0.5, 0.3333, 0.3651], ["C", 0.6667, 0.6667, 0.3651], ["C", 0.8333, 0.0, 0.3651], ["C", 0.6667, 0.1667, 0.3651], ["C", 0.8333, 0.5, 0.3651], ["C", 0.0, 0.8333, 0.3651], ["C", 0.0, 0.3333, 0.3651], ["H", 0.1667, 0.6667, 0.3418], ["H", 0.3333, 0.0, 0.3418], ["H", 0.1667, 0.1667, 0.3418], ["H", 0.3333, 0.5, 0.3418], ["H", 0.5, 0.8333, 0.3418], ["H", 0.5, 0.3333, 0.3418], ["H", 0.6667, 0.6667, 0.3418], ["H", 0.8333, 0.0, 0.3418], ["H", 0.6667, 0.1667, 0.3418], ["H", 0.8333, 0.5, 0.3418], ["H", 0.0, 0.8333, 0.3418], ["H", 0.0, 0.3333, 0.3418], ["Si", 0.0029, 0.4978, 0.001], ["Si", 0.1646, 0.8297, 0.9994], ["Si", 0.9987, 0.9953, 0.9996], ["Si", 0.1688, 0.3312, 0.9985], ["Si", 0.3324, 0.6632, 0.0004], ["Si", 0.3328, 0.164, 0.9997], ["Si", 0.4994, 0.4951, 0.9999], ["Si", 0.6674, 0.8313, 0.0004], ["Si", 0.4996, 0.9968, 0.0003], ["Si", 0.6653, 0.3303, 0.0012], ["Si", 0.8346, 0.6623, 0.9993], ["Si", 0.8329, 0.1632, 0.0004], ["C", 0.1677, 0.6657, 0.0139], ["C", 0.3325, 0.9964, 0.0128], ["C", 0.1658, 0.1635, 0.0129], ["C", 0.3344, 0.4981, 0.0136], ["C", 0.4995, 0.8302, 0.0137], ["C", 0.4996, 0.3304, 0.0142], ["C", 0.6672, 0.6638, 0.0125], ["C", 0.8337, 0.9978, 0.014], ["C", 0.6661, 0.1641, 0.0139], ["C", 0.8338, 0.4964, 0.0138], ["C", 0.9996, 0.8297, 0.0137], ["C", 0.0006, 0.3297, 0.013], ["Si", 0.1669, 0.6668, 0.0551], ["Si", 0.3329, 0.9991, 0.0546], ["Si", 0.1664, 0.1662, 0.0544], ["Si", 0.3335, 0.4996, 0.0548], ["Si", 0.4997, 0.8326, 0.055], ["Si", 0.4997, 0.3329, 0.0552], ["Si", 0.6668, 0.6663, 0.0546], ["Si", 0.8337, 0.9998, 0.055], ["Si", 0.6665, 0.1662, 0.0551], ["Si", 0.8334, 0.4995, 0.0551], ["Si", 1.0, 0.8326, 0.0548], ["Si", 0.0001, 0.3322, 0.0547], ["C", 0.1667, 0.5, 0.0687], ["C", 0.3333, 0.8333, 0.0687], ["C", 0.1667, 1.0, 0.0687], ["C", 0.3333, 0.3333, 0.0687], ["C", 0.5, 0.6667, 0.0687], ["C", 0.5, 0.1667, 0.0687], ["C", 0.6667, 0.5, 0.0687], ["C", 0.8333, 0.8333, 0.0687], ["C", 0.6667, 1.0, 0.0687], ["C", 0.8333, 0.3333, 0.0687], ["C", 0.0, 0.6667, 0.0687], ["C", 0.0, 0.1667, 0.0687], ["Si", 0.1667, 0.5, 0.1101], ["Si", 0.3333, 0.8333, 0.1101], ["Si", 0.1667, 1.0, 0.1101], ["Si", 0.3333, 0.3333, 0.1101], ["Si", 0.5, 0.6667, 0.1101], ["Si", 0.5, 0.1667, 0.1101], ["Si", 0.6667, 0.5, 0.1101], ["Si", 0.8333, 0.8333, 0.1101], ["Si", 0.6667, 1.0, 0.1101], ["Si", 0.8333, 0.3333, 0.1101], ["Si", 0.0, 0.6667, 0.1101], ["Si", 0.0, 0.1667, 0.1101], ["C", 0.1667, 0.6667, 0.1239], ["C", 0.3333, 0.0, 0.1239], ["C", 0.1667, 0.1667, 0.1239], ["C", 0.3333, 0.5, 0.1239], ["C", 0.5, 0.8333, 0.1239], ["C", 0.5, 0.3333, 0.1239], ["C", 0.6667, 0.6667, 0.1239], ["C", 0.8333, 0.0, 0.1239], ["C", 0.6667, 0.1667, 0.1239], ["C", 0.8333, 0.5, 0.1239], ["C", 0.0, 0.8333, 0.1239], ["C", 0.0, 0.3333, 0.1239], ["Si", 0.1667, 0.6667, 0.1651], ["Si", 0.3333, 0.0, 0.1651], ["Si", 0.1667, 0.1667, 0.1651], ["Si", 0.3333, 0.5, 0.1651], ["Si", 0.5, 0.8333, 0.1651], ["Si", 0.5, 0.3333, 0.1651], ["Si", 0.6667, 0.6667, 0.1651], ["Si", 0.8333, 0.0, 0.1651], ["Si", 0.6667, 0.1667, 0.1651], ["Si", 0.8333, 0.5, 0.1651], ["Si", 0.0, 0.8333, 0.1651], ["Si", 0.0, 0.3333, 0.1651], ["C", 1.0, 0.5, 0.1788], ["C", 0.1667, 0.8333, 0.1788], ["C", 0.0, 0.0, 0.1788], ["C", 0.1667, 0.3333, 0.1788], ["C", 0.3333, 0.6667, 0.1788], ["C", 0.3333, 0.1667, 0.1788], ["C", 0.5, 0.5, 0.1788], ["C", 0.6667, 0.8333, 0.1788], ["C", 0.5, 1.0, 0.1788], ["C", 0.6667, 0.3333, 0.1788], ["C", 0.8333, 0.6667, 0.1788], ["C", 0.8333, 0.1667, 0.1788], ["Si", 1.0, 0.5, 0.2202], ["Si", 0.1667, 0.8333, 0.2202], ["Si", 0.0, 0.0, 0.2202], ["Si", 0.1667, 0.3333, 0.2202], ["Si", 0.3333, 0.6667, 0.2202], ["Si", 0.3333, 0.1667, 0.2202], ["Si", 0.5, 0.5, 0.2202], ["Si", 0.6667, 0.8333, 0.2202], ["Si", 0.5, 1.0, 0.2202], ["Si", 0.6667, 0.3333, 0.2202], ["Si", 0.8333, 0.6667, 0.2202], ["Si", 0.8333, 0.1667, 0.2202], ["C", 0.1667, 0.6667, 0.234], ["C", 0.3333, 0.0, 0.234], ["C", 0.1667, 0.1667, 0.234], ["C", 0.3333, 0.5, 0.234], ["C", 0.5, 0.8333, 0.234], ["C", 0.5, 0.3333, 0.234], ["C", 0.6667, 0.6667, 0.234], ["C", 0.8333, 0.0, 0.234], ["C", 0.6667, 0.1667, 0.234], ["C", 0.8333, 0.5, 0.234], ["C", 0.0, 0.8333, 0.234], ["C", 0.0, 0.3333, 0.234], ["H", 0.1667, 0.6667, 0.2574], ["H", 0.3333, 0.0, 0.2574], ["H", 0.1667, 0.1667, 0.2574], ["H", 0.3333, 0.5, 0.2574], ["H", 0.5, 0.8333, 0.2574], ["H", 0.5, 0.3333, 0.2574], ["H", 0.6667, 0.6667, 0.2574], ["H", 0.8333, 0.0, 0.2574], ["H", 0.6667, 0.1667, 0.2574], ["H", 0.8333, 0.5, 0.2574], ["H", 0.0, 0.8333, 0.2574], ["H", 0.0, 0.3333, 0.2574], ["O", 0.9519, 0.6793, 0.6903], ["Hf", 0.0124, 0.3091, 0.8949], ["O", 0.8328, 0.166, 0.6351], ["Hf", 0.4682, 0.3245, 0.6664], ["O", 0.9959, 0.0527, 0.7996], ["Hf", 0.4782, 0.9879, 0.889], ["O", 0.3156, 0.4784, 0.8456], ["O", 0.9127, 0.3771, 0.6811], ["O", 0.1717, 0.4928, 0.914], ["O", 0.5123, 0.9951, 0.964], ["O", 0.2965, 0.8246, 0.9041], ["O", 0.3173, 0.3273, 0.6903], ["Hf", 0.1399, 0.5205, 0.765], ["O", 0.164, 0.3656, 0.7935], ["O", 0.3429, 0.1775, 0.6356], ["O", 0.9922, 0.1158, 0.8915], ["Hf", 0.6294, 0.7876, 0.8865], ["Hf", 0.6094, 0.9656, 0.6599], ["O", 0.8162, 0.7688, 0.9051], ["O", 0.5265, 0.4739, 0.7881], ["O", 0.3231, 0.6568, 0.964], ["O", 0.686, 0.465, 0.9126], ["O", 0.9898, 0.9763, 0.9642], ["O", 0.2105, 0.8708, 0.817], ["O", 0.0286, 0.2095, 0.6878], ["O", 0.1475, 0.9717, 0.7572], ["O", 0.4967, 0.8262, 0.8635], ["O", 0.6101, 0.594, 0.8687], ["Ge", 0.0873, 0.0352, 0.8756], ["O", 0.6372, 0.274, 0.7782], ["O", 0.7745, 0.1538, 0.8113], ["O", 0.5503, 0.5581, 0.7274], ["O", 0.4801, 0.1634, 0.6901], ["O", 0.8877, 0.5908, 0.8635], ["Ge", 0.5266, 0.3152, 0.7991], ["O", 0.8666, 0.6816, 0.6362], ["O", 0.5368, 0.0752, 0.8506], ["O", 0.1841, 0.345, 0.9634], ["O", 0.6687, 0.8439, 0.9642], ["O", 0.1974, 0.9189, 0.6972], ["Ge", 0.3897, 0.9874, 0.7026], ["O", 0.8518, 0.3167, 0.912], ["O", 0.6499, 0.8351, 0.6359], ["O", 0.1663, 0.4587, 0.7259], ["O", 0.9947, 0.6485, 0.9192], ["O", 0.9893, 0.4984, 0.633], ["Hf", 0.7387, 0.6801, 0.7097], ["O", 0.0201, 0.3543, 0.854], ["Hf", 0.3059, 0.9483, 0.7806], ["Hf", 0.5633, 0.8651, 0.7583], ["Hf", 0.4091, 0.3783, 0.8626], ["O", 0.6498, 0.9778, 0.9114], ["O", 0.0008, 0.8903, 0.85], ["Hf", 0.8578, 0.0416, 0.7162], ["O", 0.3457, 0.1695, 0.9643], ["O", 0.1261, 0.9638, 0.9062], ["O", 0.492, 0.1562, 0.9096], ["Ge", 0.9798, 0.2907, 0.659], ["O", 0.0099, 0.5031, 0.9652], ["O", 0.1357, 0.3429, 0.6363], ["O", 0.4394, 0.871, 0.6855], ["O", 0.3936, 0.6395, 0.7646], ["Ge", 0.1541, 0.4396, 0.8278], ["O", 0.3821, 0.3671, 0.9085], ["O", 0.1219, 0.5766, 0.8138], ["O", 0.8177, 0.1506, 0.9639], ["O", 0.7388, 0.0839, 0.752], ["O", 0.9088, 0.8955, 0.696], ["Hf", 0.987, 0.8356, 0.9358], ["O", 0.843, 0.6537, 0.9637], ["Hf", 0.842, 0.4985, 0.663], ["O", 0.001, 0.9892, 0.6354], ["O", 0.4171, 0.9537, 0.7399], ["Hf", 0.6118, 0.9693, 0.828], ["Ge", 0.7762, 0.2271, 0.7776], ["O", 0.2396, 0.1815, 0.8596], ["Hf", 0.0272, 0.7069, 0.831], ["O", 0.8556, 0.6964, 0.743], ["Ge", 0.666, 0.9948, 0.9494], ["Hf", 0.4887, 0.2942, 0.9353], ["Hf", 0.0371, 0.8637, 0.6622], ["Ge", 0.4476, 0.5077, 0.7579], ["O", 0.5339, 0.3398, 0.8364], ["O", 0.931, 0.3836, 0.7665], ["O", 0.8899, 0.7106, 0.8054], ["Hf", 0.3461, 0.4976, 0.9367], ["O", 0.671, 0.3525, 0.6357], ["O", 0.4776, 0.9274, 0.7929], ["O", 0.6688, 0.4934, 0.684], ["O", 0.3513, 0.1614, 0.7903], ["O", 0.5083, 0.0215, 0.6325], ["O", 0.1683, 0.8405, 0.6347], ["Ge", 0.1831, 0.3112, 0.7139], ["Hf", 0.8437, 0.4586, 0.9378], ["O", 0.4821, 0.6717, 0.915], ["O", 0.4896, 0.4814, 0.6364], ["Hf", 0.1623, 0.1623, 0.7751], ["O", 0.0539, 0.1587, 0.7383], ["O", 0.1547, 0.7186, 0.7577], ["Hf", 0.0571, 0.7923, 0.7314], ["O", 0.6645, 0.3349, 0.9645], ["O", 0.6736, 0.8498, 0.7923], ["O", 0.3051, 0.3349, 0.7482], ["O", 0.7485, 0.0839, 0.6891], ["Ge", 0.7645, 0.6022, 0.8857], ["O", 0.754, 0.9109, 0.8489], ["Hf", 0.8504, 0.871, 0.8154], ["O", 0.6826, 0.8405, 0.7261], ["O", 0.4926, 0.4811, 0.9638], ["O", 0.1558, 0.8199, 0.9629], ["Hf", 0.1902, 0.6848, 0.9332]]}, "definitions": "The barrier for holes is the channel's valence edge less the insulator's, and that for electrons is the insulator's conduction edge less the channel's. By our own rule, the glass's valence edge passes over one filled level for every 20 anions, which in oxides usually puts it 0.2 to 0.7 eV under the highest, and with nitrogen can put it further. Its conduction edge passes over up to as many empty levels that are spread over fewer than ten atoms.", "run_times": ["r²SCAN and HSE06 on the channel's crystal (8 atoms): 8 s on 16 vCPUs (Intel Xeon).", "melt, quench and vibrations of the glass with PET-MAD, 6 runs (102 atoms): 838 to 933 s each on 4 vCPUs (Intel Xeon).", "r²SCAN relaxation of the glass in the DFT code, 6 runs (102 atoms): 213 to 309 s each on 16 vCPUs (AMD EPYC).", "levels of the glass in the DFT code, once with HSE06 and twice with dielectric-dependent PBE0, 6 runs (102 atoms): 456 to 827 s each on 16 vCPUs (AMD EPYC, Intel Xeon).", "melt and quench of the insulator on the channel with PET-MAD, 10 runs (279 atoms): 1,202 to 2,588 s each on 16 vCPUs (AMD EPYC, Intel Xeon).", "r²SCAN relaxation of the stack in the DFT code, 10 runs (375 atoms): 225 to 1,147 s each on 16 vCPUs (Intel Xeon)."]}